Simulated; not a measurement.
{"formula": "Ca3Al2As4", "space_group": "C2/c", "property": "point defect", "of": {"defect": "As vacancy", "site": ["As", "8f", 0.1544, 0.088, 0.9381]}, "method": {"name": "DD-RSH-CAM supercell at one k-point, with the atoms held where r²SCAN left them after a search in PBEsol, and corrected for its size", "program": "VASP 6.6.1, with our DFT code for the band gap and the permittivities, and pydefect 0.10.1 for the correction", "known_error": "Seven anion vacancies' levels were 0.2 eV from measured ones on average."}, "notes": ["Only the nearest neighbours are listed, so longer bonds may be left out.", "The remaining notes are on the crystal's structure and ground state.", "The gap in r²SCAN is typically 20 to 30% too narrow, by our tests."], "caution": "Some of these results are doubtful; see the notes after them.", "structure": {"cell": {"a": 12.982, "b": 10.108, "c": 6.636, "beta": 90.79}, "sites": [["Ca", "4e", 0, 0.0988, 0.25], ["Ca", "8f", 0.1214, 0.372, 0.9758], ["Al", "8f", 0.2038, 0.1241, 0.5891], ["As", "8f", 0.1115, 0.3294, 0.4763], ["As", "8f", 0.1544, 0.088, 0.9381]], "relaxed_in": "r²SCAN", "starting_structure": "a calculated one from the Materials Project"}, "values": {"host_band_gap_eV": 1.87, "stable_charges": [3, 1, 0, -1, -3], "further_charges_may_be_stable": true, "transition_levels": [{"charges": "+3/+1", "above_valence_band_eV": 0.01, "below_conduction_band_eV": 1.86}, {"charges": "+1/0", "above_valence_band_eV": 1.15, "below_conduction_band_eV": 0.71}, {"charges": "0/-1", "above_valence_band_eV": 1.35, "below_conduction_band_eV": 0.52}, {"charges": "-1/-3", "above_valence_band_eV": 1.78, "below_conduction_band_eV": 0.09}]}, "ground_state": {"method": "r²SCAN", "program": "our DFT code", "energy_above_hull_meV_per_atom": 0, "magnetic_order": "none"}, "notes_on_the_results": {"notes": ["Charges from +3 to −3 were calculated, in a supercell of 54 atoms whose images lie 10.1 Å apart. There, at one mean-value k-point, away from Γ, VASP relaxed 18 defect structures with PBEsol, and then, with r²SCAN, the best at each charge that the defect held. A relaxation stops, often at its first step in the second functional, once it is predicted to gain under 4 meV more in the first or 8 meV in the second, and that gain is counted. One that runs out of steps may have up to 50 meV left. The size correction (after Kumagai and Oba) uses a static permittivity of 14 to 24 by axis. Of two sites it is on the one that is lowest at a charge of +3, by 0.29 eV in PBEsol. Its other charges were started only there, and on another site its levels may differ.", "VASP then ran DD-RSH-CAM on seven of the defect's structures and on the perfect cell, with the atoms held. Those are the states that were stable in r²SCAN or might become so, and the hybrid hasn't tested any other charge. The valence-band top is the perfect cell's highest level, moved by r²SCAN's step from its k-point to the true top, and the gap of 1.9 eV is DD-RSH-CAM's by our DFT code. DD-RSH-CAM's share of exact exchange falls from 100% at short range to 12% at long range, which is the inverse of the crystal's electronic permittivity, and is half way between at 0.4 Å.", "As the Fermi level rises through the gap, the defect's charge goes from +3 to +1, then 0, then −1, then −3. (+3/+1) lies 0.01 eV above the valence-band top and 1.86 eV below the conduction-band bottom. It takes more than one electron at once, but there the charge +2 lies 0.02 eV higher, so near that a negative U isn't shown. (+1/0) lies 1.15 eV above the valence-band top and 0.71 eV below the conduction-band bottom. (0/−1) lies 1.35 eV above the valence-band top and 0.52 eV below the conduction-band bottom. (−1/−3) lies 1.78 eV above the valence-band top and 0.09 eV below the conduction-band bottom. It takes more than one electron at once, but there the charge −2 lies 0.01 eV higher, so near that a negative U isn't shown.", "Counting from the valence-band top, the study from r²SCAN's energies, in HSE06's gap of 1.7 eV, has (+1/0) at 1.00 eV; (0/−1) at 1.27 eV; (−1/−2) at 1.59 eV; (−2/−3) at 1.66 eV. That puts (+1/0) 0.74 eV, (0/−1) 0.46 eV, (−1/−2) 0.14 eV and (−2/−3) 0.07 eV below HSE06's conduction-band bottom.", "At a charge of +3, its 2 nearest Al (at first 2.44 Å away) move about 0.5 Å outwards, and its 2 nearest Ca (at first 2.91 Å away) move about 0.1 Å outwards. At a charge of +1, its 2 nearest Al (at first 2.44 Å away) move about 0.35 Å inwards, and its 2 nearest Ca (at first 2.91 Å away) move about 0.1 Å outwards. At a charge of 0, with one unpaired electron and 41% of the atoms' spin on two Al, its 2 nearest Al (at first 2.44 Å away) move about 0.3 Å inwards, and its 2 nearest Ca (at first 2.91 Å away) move about 0.05 Å inwards. At a charge of −1, its 2 nearest Al (at first 2.44 Å away) move about 0.25 Å inwards, and its 2 nearest Ca (at first 2.91 Å away) move about 0.1 Å inwards. At a charge of −3, one Al atom nearby moves 1.6 Å towards the site, and then has 1 Al at 2.58 Å, 1 As at 2.66 Å and 4 Ca at 3.01 to 3.33 Å.", "That near the valence-band top, and at so high a charge, (+3/+1) may not lie in the gap at all, given the error of the correction for the cell's size. That near the conduction-band bottom, and at so high a charge, (−1/−3) may not lie in the gap at all, given the error of the correction for the cell's size.", "The study in r²SCAN has these doubts, which the hybrid hasn't tested. With the Fermi level at the conduction-band bottom, Al on As's site and a distant vacancy of Al together cost 1.1 eV less, so there this vacancy may turn into such a pair.", "The charge 0 is stable by only 0.10 eV, which is within this method's error, so it may not be stable at all.", "Another form of this crystal is 4 meV per atom lower, so this one may be unstable to a distortion that this supercell can't hold."]}, "run_times": {"this_property": ["Our DFT code, r²SCAN DFPT permittivity and Born charges with their ground state (18 atoms, 54 k-points, further k-points of its own for the field's response): 91 s on 16 vCPUs (AMD EPYC).", "Our DFT code, RPA@r²SCAN dielectric matrix at one q-point with its ground state (18 atoms, 2 k-points, 1,816 empty bands, 150 eV screening cutoff): 81 s on 16 vCPUs (AMD EPYC).", "Our DFT code, DD-RSH-CAM single point (18 atoms, 36 k-points): 2.3 min on 32 vCPUs (AMD EPYC).", "Our DFT code, DD-RSH-CAM's screened stand-in single point with band energies (18 atoms, 36 k-points, bands at 1 k-point): 2.4 min on 32 vCPUs (AMD EPYC).", "Our DFT code, r²SCAN single point (18 atoms, 24 k-points): 9 s on 4 vCPUs (AMD EPYC).", "Our DFT code, HSE06 single point with band energies (18 atoms, 36 k-points, bands at 1 k-point): 2.3 min on 32 vCPUs (AMD EPYC).", "Our DFT code, r²SCAN single point with band energies (18 atoms, 50 k-points, bands at 4 k-points): 15 s on 4 vCPUs (AMD EPYC).", "Our DFT code, r²SCAN DFPT Γ-point phonons, permittivity and Born charges with their ground state (18 atoms, 54 k-points, further k-points of its own for the field's response): 3.0 min on 16 vCPUs (AMD EPYC).", "pydefect, finite-size charge corrections, 27 runs: 2 to 3 s each on 4 vCPUs, summing to 55 s.", "Its runs, timed or not, include those on the perfect crystal, and the semilocal search for the defect's structures."]}}